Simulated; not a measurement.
{"title": "First ligand exchange, on α-cristobalite SiO₂(101) with 4.9 single silanols per nm²: CoCl₂(tmeda) binds at O–H and loses Cl as HCl", "sort": "first ligand exchange", "process": "Steps of this sort occur in a precursor's half-cycle of atomic layer deposition. These molecules and this surface are one of many combinations that were calculated for comparison, and need not be a working process.", "equation": "O–H* + CoCl₂(tmeda) → O–CoCl(tmeda)* + HCl", "notation": "A star marks what is bound to the surface. tmeda is tetramethylethylenediamine.", "surface": "α-cristobalite SiO₂(101) with 4.9 single silanols per nm²", "molecules": ["CoCl₂(tmeda), dichloro(tetramethylethylenediamine)cobalt", "HCl, hydrogen chloride"], "method": {"slab": "The slab was cut from the bulk crystal, with two sheets of tetrahedra. Its lowest layers are held at the bulk's places, and their cut bonds are capped with H. Its top was annealed with the learned potential PET-MAD-S 1.6, and r²SCAN+rVV10 then chose among several forms. The cell has r²SCAN+rVV10's own lattice constants. For this record DFT relaxed all but the 40 held atoms of the slab's 112 (Si₃₂H₁₆O₆₄), in a periodic cell of 12.86 by 12.86 Å at 99° (1.63 nm²) that is 27.5 Å high.", "dft": "Plane-wave PAW DFT in our DFT code, with a cutoff of 540 eV (around which the plane waves fade out), the Γ point alone, Gaussian smearing of 0.01 eV and a dipole correction. Each gas is one molecule in a box, at the same cutoff. Structures were converged on r²SCAN+rVV10's own forces, to 0.03 eV/Å unless a doubt says otherwise, by our optimiser, in which a learned potential only chooses the next point. Each energy is then a single point with a search for lower electronic states, magnetic ones included. The values in HSE06-D3(BJ), rev-vdW-DF2, RPBE and ωB97M-V are such single points on r²SCAN+rVV10's structures, and not those methods' own minima or saddles. RPBE has no dispersion term, so can put a state that dispersion binds, as it does a large adsorbed molecule, far too high.", "search": "Paths were searched with the potential PET-MAD (PET-MAD-S 1.6, learned from r²SCAN without spin), with D3(BJ) added. From 16 choices of reacting atoms it relaxed 254 poses with the bonds half made, tried to climb from 33 of them to saddles, and drove the bonds from 20 other starts, and found 24 paths, repeats included. The choices were of these sorts: at an OH bonded to one Si, with that group's own hydrogen; at an OH bonded to one Si, with the proton of a neighbour, an OH bonded to one Si; at an OH bonded to one Si, with that group's own hydrogen, from a start that also touches an OH bonded to one Si. A second learned potential made 177 further searches for saddles and relaxed 200 poses of the adsorbed gas. 2 of the lowest paths were then tried in DFT. The record gives one that runs downhill from the gas if there is one, and otherwise the lowest, preferring those without side reactions. Each saddle has a negative curvature in DFT, and was followed down on both sides. A lower path, or another reaction altogether, may exist. Any barrier between the gas and the path's start wasn't searched for in DFT.", "zero_point_terms": "They are harmonic, from the vibrations of 11 atoms at and around the reacting bonds, with all the others held. Each is for r²SCAN+rVV10's own states, and needn't suit a method whose value is between others. None is given for a value whose free molecule isn't wholly among those atoms.", "warnings": "The optimiser's points go through the program's interface for dynamics, which can warn of a trajectory's energy whenever the search jumps to an unrelated structure. A real change of electronic state at a given structure shows against its single point, and is then listed as a doubt."}, "known_errors": ["This sort of step missed our check against measurements. Against 4 measured apparent activation energies, of silanes with silica's OH and of water with Al–CH₃, with zero-point terms added, r²SCAN+rVV10 was off by 0.27 eV on average (31% of their mean size), and too low in 2. On the same structures the error was 0.26 eV (30%) in HSE06-D3(BJ), 0.28 eV (33%) in rev-vdW-DF2, 0.48 eV (56%) in RPBE. Of 5 differences over 0.3 eV between those cases, r²SCAN+rVV10 had the right sign in 3, and was off by 0.45 eV (55%) on average. One reference was measured in supercritical CO₂, and one is our slope through two measured rates. No barrier of a metal precursor, or on a nitride, was checked. As a rough test of energies, one molecule's ligand exchanges in r²SCAN+rVV10 released this share of a whole cycle's measured heat, which includes the film's condensation: 72% for Al₂O₃.", "In 97 random steps of this kind, searched with one potential, a second search with twice the tries found a path more than 0.1 eV lower, or one with no barrier, in 16, where barriers averaged 0.9 eV. Three slower ones hadn't ended, and neither search can find a mechanism that wasn't among its routes.", "On our structures, mostly of non-metals, VASP's single points repeated 133 of r²SCAN+rVV10's barriers to 0.008 eV on average (1% of their mean size), and 159 reaction energies to 0.012 eV (1%). A finer k-mesh moved such values by under 0.01 eV on average (under 1%), and by 0.17 eV at most.", "Energies are electronic ones, extrapolated to no smearing, with no zero-point, thermal or entropy terms and no spin–orbit coupling. They hold for this slab and coverage, and the slab's size wasn't varied for this case."], "doubts": ["Some of these results are doubtful; see the notes after them."], "reacting_bonds": {"site_and_mechanism": "at an OH bonded to one Si, with the proton of a neighbour, an OH bonded to one Si", "bonds_to_form": ["H101–Cl115", "Co113–O105"], "bonds_to_break": ["O97–H101"], "pairs_that_the_search_drew_together": ["H109–O97"], "bonds_free_to_break_or_stay": ["Co113–Cl115", "O105–H109"]}, "outcome": "One saddle was found on the path. The path's largest rise is from the adsorbed complex to the products apart.", "values": [{"quantity": "barrier", "definition": "The energy of the saddle less that of the adsorbed complex. The path itself starts 0.13 eV above the latter, and no barrier between those two was calculated.", "eV": {"r²SCAN+rVV10": 1.05, "HSE06-D3(BJ)": 1.13, "rev-vdW-DF2": 1.05, "RPBE": 1.15, "ωB97M-V": 1.15}, "agreement": "The slab's 4 methods with dispersion span 0.10 eV, or 10% of r²SCAN+rVV10's value.", "zero_point_term_to_add_eV": {"r²SCAN+rVV10": -0.11}}, {"quantity": "saddle's energy from the gas", "definition": "The energy of the saddle less that of the reactants apart. It's negative where the saddle lies below the gas's level.", "eV": {"r²SCAN+rVV10": -0.21, "HSE06-D3(BJ)": -0.19, "rev-vdW-DF2": 0.01, "RPBE": 1.18, "ωB97M-V": -0.16}, "agreement": "The slab's 4 methods with dispersion lie on both sides of zero, and span 0.22 eV, or 105% of r²SCAN+rVV10's value. RPBE, without dispersion, has the opposite sign to r²SCAN+rVV10."}, {"quantity": "reverse barrier", "definition": "The energy of the saddle less that of the path's end.", "eV": {"r²SCAN+rVV10": 0.07, "HSE06-D3(BJ)": 0.09, "rev-vdW-DF2": 0.1, "RPBE": 0.1, "ωB97M-V": 0.07}, "agreement": "The slab's 4 methods with dispersion span 0.03 eV.", "zero_point_term_to_add_eV": {"r²SCAN+rVV10": -0.02}}, {"quantity": "largest rise", "definition": "Each method's own largest rise from one state to a later one, between the reactants and the products, among the states that it calculated. In r²SCAN+rVV10 it's from the adsorbed complex to the products apart.", "eV": {"r²SCAN+rVV10": 1.2, "HSE06-D3(BJ)": 1.17, "rev-vdW-DF2": 1.05, "RPBE": 1.18, "ωB97M-V": 1.19}, "agreement": "The slab's 4 methods with dispersion span 0.15 eV, or 12% of r²SCAN+rVV10's value.", "zero_point_term_to_add_eV": {"r²SCAN+rVV10": -0.13}}, {"quantity": "adsorption energy", "definition": "The energy of the adsorbed complex less that of the reactants apart. It's negative where the gas binds, before it reacts. Only places near the reacting sites were searched.", "eV": {"r²SCAN+rVV10": -1.26, "HSE06-D3(BJ)": -1.32, "rev-vdW-DF2": -1.04, "RPBE": 0.02, "ωB97M-V": -1.31}, "agreement": "The slab's 4 methods with dispersion agree on the sign, and span 0.28 eV, or 22% of r²SCAN+rVV10's value."}, {"quantity": "reaction energy", "definition": "The energy of the products apart less that of the reactants apart. It's negative where the step releases energy. The surface after was relaxed from this path's end, and may not be in its lowest form.", "eV": {"r²SCAN+rVV10": -0.06, "HSE06-D3(BJ)": -0.15, "rev-vdW-DF2": -0.06, "RPBE": 0.61, "ωB97M-V": -0.12}, "agreement": "The slab's 4 methods with dispersion agree on the sign, and span 0.09 eV. RPBE, without dispersion, has the opposite sign to r²SCAN+rVV10."}, {"quantity": "reaction energy to the lowest product found", "definition": "The same equation's energy, to the lowest product of a separate search over sites and conformers, which a learned potential proposed and DFT relaxed. No path to that product was calculated. This case's series take this value. Its route or site, before it relaxed: at an OH bonded to one Si, with the proton of a neighbour, an OH bonded to one Si. In it O98 is bonded to Si74 and Co113; H102 is bonded to O105; O105 is bonded to H102 and Si81; Co113 is bonded to O98, N121, N117 and Cl115. It's the lower of the two in r²SCAN+rVV10, but in RPBE the product of the plain reaction energy lies lower.", "eV": {"r²SCAN+rVV10": -0.21, "HSE06-D3(BJ)": -0.31, "rev-vdW-DF2": -0.15, "RPBE": 0.65, "ωB97M-V": -0.27}, "agreement": "The slab's 4 methods with dispersion agree on the sign, and span 0.16 eV, or 76% of r²SCAN+rVV10's value. RPBE, without dispersion, has the opposite sign to r²SCAN+rVV10."}, {"quantity": "reaction energy before anything leaves", "definition": "The energy of the path's end less that of the reactants apart.", "eV": {"r²SCAN+rVV10": -0.28, "HSE06-D3(BJ)": -0.28, "rev-vdW-DF2": -0.08, "RPBE": 1.08, "ωB97M-V": -0.23}, "agreement": "The slab's 4 methods with dispersion agree on the sign, and span 0.20 eV, or 71% of r²SCAN+rVV10's value. RPBE, without dispersion, has the opposite sign to r²SCAN+rVV10."}, {"quantity": "desorption energy of what leaves", "definition": "The energy of the products apart less that of the path's end. It includes the surface's relaxation afterwards, and no barrier to it was searched for.", "eV": {"r²SCAN+rVV10": 0.22, "HSE06-D3(BJ)": 0.13, "rev-vdW-DF2": 0.03, "RPBE": -0.47, "ωB97M-V": 0.12}, "agreement": "The slab's 4 methods with dispersion agree on the sign, and span 0.19 eV, or 86% of r²SCAN+rVV10's value. RPBE, without dispersion, has the opposite sign to r²SCAN+rVV10.", "zero_point_term_to_add_eV": {"r²SCAN+rVV10": -0.04}}], "rate_constants": {"about": "log₁₀ of rates in s⁻¹ over one saddle at one site, by harmonic transition-state theory. Each takes its method's energies, and r²SCAN+rVV10's quantum vibrations of the atoms that the zero-point terms cover, with those under 50 cm⁻¹ raised to that. The spread is that of the methods with dispersion. It isn't the whole error, since tunnelling, other paths, anharmonic motion and the other atoms' entropy are left out. None is given where a barrier is too low for the theory, or from a molecule that the method binds by under 3kT. They haven't been checked against measurements, and aren't rates of growth or etching.", "tables": [{"of": "From the adsorbed complex over the saddle. The molecule can desorb instead, so this doesn't rank gases by how readily they react. The products lie above this saddle, so the whole step can be far slower.", "rates": [{"celsius": 100, "log10_per_second": {"r²SCAN+rVV10": -0.4, "HSE06-D3(BJ)": -1.5, "rev-vdW-DF2": -0.4, "RPBE": null, "ωB97M-V": -1.7}, "spread_in_decades": 1.3}, {"celsius": 200, "log10_per_second": {"r²SCAN+rVV10": 2.3, "HSE06-D3(BJ)": 1.4, "rev-vdW-DF2": 2.3, "RPBE": null, "ωB97M-V": 1.2}, "spread_in_decades": 1.1}, {"celsius": 300, "log10_per_second": {"r²SCAN+rVV10": 4.0, "HSE06-D3(BJ)": 3.3, "rev-vdW-DF2": 4.1, "RPBE": null, "ωB97M-V": 3.2}, "spread_in_decades": 0.9}, {"celsius": 400, "log10_per_second": {"r²SCAN+rVV10": 5.2, "HSE06-D3(BJ)": 4.7, "rev-vdW-DF2": 5.3, "RPBE": null, "ωB97M-V": 4.5}, "spread_in_decades": 0.8}]}, {"of": "Backwards from the path's end over the saddle. The molecule can desorb instead, so this doesn't rank gases by how readily they react.", "rates": [{"celsius": 100, "log10_per_second": {"r²SCAN+rVV10": 11.9, "HSE06-D3(BJ)": null, "rev-vdW-DF2": null, "RPBE": null, "ωB97M-V": null}}]}]}, "states": {"about": "All of these are r²SCAN+rVV10's, unless a key names another method. An atom's number is its place in the cell, and a bonded neighbour is any atom within about 1.3 times the sum of the covalent radii, which at a saddle can be a mere contact. Energies count from the surface before the step, with any arriving gas far away. An imaginary wavenumber is from DFT's curvature along a direction that the optimiser's model gave, so its size is a lower limit. Stiff vibrations are the harmonic ones above 1300 cm⁻¹, of the atoms around the reacting bonds alone. Atoms' moments are Hirshfeld's. A slab's gap and edges are those of the whole thin slab at its k-points, surface states and underside included, so they aren't the material's own. Where a molecule has no bound empty level, its LUMO is a state of its box. The dipole is the whole cell's, and is positive where its positive end is on top.", "in_order": [{"state": "the surface before the step", "is": "a minimum", "lengths_Å": {"O97–H101": 0.97, "H109–O97": 2.55, "O105–H109": 0.96}, "stiff_vibrations_per_cm": [3722, 3802], "bonded_neighbours_Å": {"O97": "H101 0.97, Si73 1.63", "H101": "O97 0.97", "O105": "H109 0.96, Si81 1.63", "H109": "O105 0.96"}, "bader_charges_e": {"O97": -1.46, "H101": 0.62, "O105": -1.45, "H109": 0.62}, "gap_eV": {"r²SCAN+rVV10": 6.72, "HSE06-D3(BJ)": 7.77}, "band_edges_from_the_vacuum_eV": {"r²SCAN+rVV10": {"highest_filled": -8.31, "lowest_empty": -1.59}, "HSE06-D3(BJ)": {"highest_filled": -9.17, "lowest_empty": -1.4}}, "dipole_e_Å": -0.08}, {"state": "the arriving gas", "is": "a molecule of CoC₆H₁₆N₂Cl₂", "lengths_Å": {"Co113–Cl115": 2.18}, "bonded_neighbours_Å": {"Co113": "N117 2.11, N121 2.11, Cl115 2.18, Cl114 2.18", "Cl115": "Co113 2.18"}, "bader_charges_e": {"Co113": 1.15, "Cl115": -0.69}, "moments_muB": {"molecule": 3.0, "Co113": 2.56, "Cl114": 0.13, "Cl115": 0.13}, "homo_lumo_gap_eV": {"r²SCAN+rVV10": 1.78, "HSE06-D3(BJ)": 4.35}}, {"state": "the adsorbed complex", "is": "a minimum off the path, the lowest that was found with the gas whole, which may lie at another site", "energy_eV": -1.26, "lengths_Å": {"Co113–Cl115": 2.24, "Co113–O98": 2.54, "Cl114–H104": 2.18}, "stiff_vibrations_per_cm": [3584, 3722], "bonded_neighbours_Å": {"O98": "H102 0.97, Si74 1.64", "H104": "O100 0.97", "Co113": "N121 2.09, N117 2.14, Cl114 2.24, Cl115 2.24", "Cl114": "Co113 2.24", "Cl115": "Co113 2.24"}, "bader_charges_e": {"O98": -1.46, "H104": 0.62, "Co113": 1.21, "Cl114": -0.69, "Cl115": -0.68, "sum over the atoms from the gas": 0.09}, "moments_muB": {"cell": 3.0, "Co113": 2.59, "Cl115": 0.11}, "gap_eV": {"r²SCAN+rVV10": 2.0, "HSE06-D3(BJ)": 4.68}, "dipole_e_Å": 1.05}, {"state": "the path's start", "is": "a minimum", "energy_eV": -1.13, "lengths_Å": {"H101–Cl115": 2.21, "Co113–O105": 2.15, "O97–H101": 0.98, "H109–O97": 1.93, "Co113–Cl115": 2.28, "O105–H109": 0.98}}, {"state": "the saddle", "is": "a saddle", "energy_eV": -0.21, "lengths_Å": {"H101–Cl115": 1.43, "Co113–O105": 1.9, "O97–H101": 1.37, "H109–O97": 0.97, "Co113–Cl115": 2.5, "O105–H109": 2.39}, "angles_deg": {"O97–H101–Cl115": 170, "Co113–Cl115–H101": 99, "Cl115–Co113–O105": 93, "H109–O105–Co113": 105}, "imaginary_wavenumber_per_cm": 98, "stiff_vibrations_per_cm": [1386, 3625], "bonded_neighbours_Å": {"O97": "H109 0.97, Si73 1.68", "H101": "Cl115 1.43", "O105": "Si81 1.58, Co113 1.90", "H109": "O97 0.97", "Co113": "O105 1.90, N117 2.16, N121 2.26, Cl114 2.31, Cl115 2.50", "Cl115": "H101 1.43, Co113 2.50"}, "bader_charges_e": {"O97": -1.4, "H101": 0.51, "O105": -1.54, "H109": 0.64, "Co113": 1.26, "Cl115": -0.53}, "moments_muB": {"cell": 3.0, "Co113": 2.61}, "gap_eV": {"r²SCAN+rVV10": 2.28, "HSE06-D3(BJ)": 4.74}, "dipole_e_Å": 1.0}, {"state": "the path's end", "is": "a minimum", "energy_eV": -0.28, "lengths_Å": {"H101–Cl115": 1.42, "Co113–O105": 1.88, "O97–H101": 1.38, "H109–O97": 0.98, "Co113–Cl115": 2.49, "O105–H109": 3.64}, "stiff_vibrations_per_cm": [1406, 3541], "bonded_neighbours_Å": {"O97": "H109 0.98, Si73 1.67", "H101": "Cl115 1.42", "O105": "Si81 1.57, Co113 1.88", "H109": "O97 0.98", "Co113": "O105 1.88, N117 2.17, N121 2.25, Cl114 2.32, Cl115 2.49", "Cl115": "H101 1.42, Co113 2.49"}, "bader_charges_e": {"O97": -1.42, "H101": 0.51, "O105": -1.54, "H109": 0.64, "Co113": 1.26, "Cl115": -0.54}, "moments_muB": {"cell": 3.0, "Co113": 2.61}, "gap_eV": {"r²SCAN+rVV10": 2.24, "HSE06-D3(BJ)": 4.74}, "dipole_e_Å": 1.0}, {"state": "the surface after the step", "is": "a minimum", "lengths_Å": {"Co113–O105": 1.87, "H109–O97": 0.97, "O105–H109": 3.76}, "stiff_vibrations_per_cm": [3725], "bonded_neighbours_Å": {"O97": "H109 0.97, Si73 1.63", "O105": "Si81 1.59, Co113 1.87", "H109": "O97 0.97", "Co113": "O105 1.87, N117 2.08, N121 2.08, Cl114 2.21"}, "bader_charges_e": {"O97": -1.45, "O105": -1.51, "H109": 0.61, "Co113": 1.21}, "moments_muB": {"cell": 3.0, "Co113": 2.57, "O105": 0.11, "Cl114": 0.11}, "gap_eV": {"r²SCAN+rVV10": 2.12, "HSE06-D3(BJ)": 4.87}, "band_edges_from_the_vacuum_eV": {"r²SCAN+rVV10": {"highest_filled": -4.36, "lowest_empty": -2.24}, "HSE06-D3(BJ)": {"highest_filled": -5.86, "lowest_empty": -0.99}}, "dipole_e_Å": 1.03}, {"state": "the leaving gas", "is": "a molecule of HCl", "lengths_Å": {"H101–Cl115": 1.28}, "stiff_vibrations_per_cm": [2971], "bonded_neighbours_Å": {"H101": "Cl115 1.28", "Cl115": "H101 1.28"}, "bader_charges_e": {"H101": 0.29, "Cl115": -0.29}, "homo_lumo_gap_eV": {"r²SCAN+rVV10": 7.77, "HSE06-D3(BJ)": 8.29}}]}, "structures": {"about": "Positions in Å of the reacting groups and the atoms that hold them, with the vacuum along +z. The slab is periodic in its plane, so two bonded atoms may be printed a cell apart. The minima and saddles are r²SCAN+rVV10's.", "the path's start": "Si73 4.89 7.51 12.34; Si81 5.09 12.18 12.71; O97 5.04 8.42 13.68; H101 4.56 8.29 14.51; O105 4.99 11.29 14.09; H109 4.98 10.33 13.93; Co113 4.57 11.47 16.19; Cl114 3.04 13.10 15.74; Cl115 3.88 9.30 16.35; C116 7.34 12.60 15.96; N117 6.63 11.54 16.69; C118 7.20 10.23 16.30; C119 6.78 11.74 18.15; C120 5.58 11.19 18.89; N121 4.35 11.81 18.38; C122 3.17 11.15 18.97; C123 4.30 13.24 18.72; H124 6.86 13.56 16.14; H125 8.39 12.65 16.27; H126 7.30 12.39 14.89; H127 7.00 10.04 15.25; H128 6.74 9.43 16.88; H129 8.28 10.23 16.45; H130 7.70 11.26 18.50; H131 6.89 12.80 18.34; H132 5.69 11.36 19.97; H133 5.49 10.11 18.73; H134 2.28 11.55 18.49; H135 3.22 10.09 18.78; H136 3.12 11.34 20.05; H137 4.44 13.39 19.80; H138 3.33 13.63 18.43; H139 5.05 13.80 18.17", "the saddle": "Si73 4.88 7.51 12.31; Si81 5.07 12.22 12.81; O97 5.08 8.27 13.79; H101 4.22 8.62 14.79; O105 4.99 11.36 14.14; H109 5.61 9.08 13.77; Co113 4.48 11.44 15.97; Cl114 2.74 12.95 15.86; Cl115 3.52 9.13 15.93; C116 7.22 12.66 16.14; N117 6.53 11.46 16.65; C118 7.15 10.27 16.03; C119 6.62 11.38 18.12; C120 5.38 10.71 18.68; N121 4.18 11.41 18.20; C122 2.98 10.71 18.67; C123 4.14 12.79 18.73; H124 6.75 13.56 16.54; H125 8.28 12.65 16.43; H126 7.15 12.68 15.06; H127 7.05 10.35 14.96; H128 6.65 9.36 16.37; H129 8.21 10.21 16.29; H130 7.52 10.83 18.42; H131 6.72 12.39 18.52; H132 5.43 10.70 19.78; H133 5.32 9.68 18.34; H134 2.11 11.14 18.18; H135 3.04 9.65 18.42; H136 2.87 10.81 19.76; H137 4.28 12.79 19.81; H138 3.17 13.22 18.49; H139 4.89 13.41 18.25", "the path's end": "Si73 4.94 7.50 12.34; Si81 5.06 12.33 12.82; O97 5.31 8.03 13.88; H101 4.53 8.66 14.83; O105 4.95 11.54 14.17; H109 6.26 8.15 14.07; Co113 4.50 11.55 15.99; Cl114 2.63 12.93 15.95; Cl115 3.76 9.18 15.91; C116 7.23 12.82 16.09; N117 6.57 11.61 16.61; C118 7.18 10.42 15.98; C119 6.70 11.53 18.08; C120 5.50 10.82 18.67; N121 4.26 11.47 18.23; C122 3.10 10.71 18.71; C123 4.17 12.84 18.77; H124 6.74 13.70 16.50; H125 8.29 12.83 16.36; H126 7.13 12.83 15.01; H127 6.98 10.46 14.91; H128 6.75 9.51 16.39; H129 8.27 10.41 16.15; H130 7.63 11.01 18.36; H131 6.77 12.54 18.48; H132 5.57 10.81 19.77; H133 5.46 9.78 18.33; H134 2.20 11.13 18.25; H135 3.19 9.67 18.42; H136 3.01 10.77 19.80; H137 4.32 12.83 19.86; H138 3.19 13.24 18.54; H139 4.91 13.49 18.31"}, "notes_on_the_results": {"doubts": ["At the saddle none of the step's own bonds is clearly forming or breaking: each is either well beyond a bond's length or little changed by the unstable mode, in which H109 moves most. So it's either a very loose saddle or that of another motion on the way, such as a group's turning. Values that rest on it are this path's, and a better path may lie lower."]}, "run_times": ["search for the step's paths with the learned potential PET-MAD and D3(BJ) (139 atoms): 4,823 s on 16 vCPUs (AMD EPYC).", "first guesses at the step's saddles with the learned potential PET-MAD and D3(BJ) (139 atoms): 721 s on 16 vCPUs (AMD EPYC).", "searches for saddles and their ends with a learned potential, and not DFT, 3 runs (139 atoms): 17 to 214 s each on one shared H100.", "turning groups about their bonds, with no energies: 2 s on 4 vCPUs (Intel Xeon).", "relaxations with a learned potential, and not DFT, 2 runs (137 to 139 atoms): 25 to 58 s each on one shared H100.", "checks of the proposed structures with the learned potential PET-MAD and D3(BJ), 2 runs (139 atoms): 67 to 575 s each on 8 vCPUs (AMD EPYC).", "r²SCAN+rVV10 relaxation in our DFT code, with the learned potential PET-MAD choosing the steps, 12 runs (112 to 139 atoms): 40 to 1,511 s each on 16 vCPUs (AMD EPYC, Intel Xeon).", "r²SCAN+rVV10 single point in our DFT code, with a search for lower electronic states, 15 runs (112 to 139 atoms): 43 to 777 s each on 16 vCPUs (AMD EPYC, AMD EPYC 9755, Intel Xeon, Intel Xeon 6975P-C).", "r²SCAN+rVV10 relaxation of a molecule in our DFT code, with the learned potential PET-MAD choosing the steps (27 atoms): 353 s on 16 vCPUs (AMD EPYC).", "r²SCAN+rVV10 single point of a molecule in our DFT code, with a search for lower electronic states (27 atoms): 64 s on 16 vCPUs (AMD EPYC).", "r²SCAN+rVV10 search for saddles and their ends in our DFT code, with the learned potential PET-MAD choosing the steps (139 atoms): 20,895 s on 16 vCPUs (Intel Xeon).", "search for the lowest product with the learned potential PET-MAD and D3(BJ) (139 atoms): 898 s on 16 vCPUs (AMD EPYC).", "r²SCAN+rVV10 relaxation of a molecule in our DFT code, with the learned potential PET-MAD choosing the steps (2 atoms): 19 s on 8 vCPUs (Intel Xeon).", "r²SCAN+rVV10 single point of a molecule in our DFT code, with a search for lower electronic states (2 atoms): 26 s on 8 vCPUs (Intel Xeon).", "rev-vdW-DF2 single point in our DFT code, with a search for lower electronic states, 2 runs (112 to 137 atoms): 34 to 252 s each on 16 vCPUs (AMD EPYC, Intel Xeon).", "RPBE single point in our DFT code, with a search for lower electronic states, 2 runs (112 to 137 atoms): 29 to 64 s each on 16 vCPUs (AMD EPYC).", "HSE06-D3(BJ) single point in our DFT code, with a search for lower electronic states (137 atoms): 30 s on one H100.", "ωB97M-V single point in our DFT code, with a search for lower electronic states (137 atoms): 67 s on one H100.", "rev-vdW-DF2 single point of a molecule in our DFT code, with a search for lower electronic states (27 atoms): 145 s on 16 vCPUs (Intel Xeon).", "RPBE single point of a molecule in our DFT code, with a search for lower electronic states (27 atoms): 23 s on 16 vCPUs (AMD EPYC).", "HSE06-D3(BJ) single point of a molecule in our DFT code, with a search for lower electronic states (27 atoms): 23 s on one H100.", "ωB97M-V single point of a molecule in our DFT code, with a search for lower electronic states (27 atoms): 33 s on one H100.", "rev-vdW-DF2 single point of a molecule in our DFT code, with a search for lower electronic states (2 atoms): 34 s on 8 vCPUs (Intel Xeon).", "RPBE single point of a molecule in our DFT code, with a search for lower electronic states (2 atoms): 17 s on 8 vCPUs (Intel Xeon).", "HSE06-D3(BJ) single point of a molecule in our DFT code, with a search for lower electronic states (2 atoms): 35 s on 8 vCPUs (Intel Xeon).", "ωB97M-V single point of a molecule in our DFT code, with a search for lower electronic states (2 atoms): 89 s on 8 vCPUs (Intel Xeon).", "HSE06-D3(BJ) single point in our DFT code, with a search for lower electronic states (112 atoms): 18 s on one H200.", "ωB97M-V single point in our DFT code, with a search for lower electronic states (112 atoms): 29 s on one H200.", "rev-vdW-DF2 single points on 4 structures in our DFT code, with a search for lower electronic states (139 atoms): 928 s on 16 vCPUs (Intel Xeon).", "RPBE single points on 4 structures in our DFT code, with a search for lower electronic states (139 atoms): 440 s on 16 vCPUs (Intel Xeon).", "HSE06-D3(BJ) single points on 4 structures in our DFT code, with a search for lower electronic states (139 atoms): 101 s on one H100.", "ωB97M-V single points on 4 structures in our DFT code, with a search for lower electronic states (139 atoms): 267 s on one H100.", "r²SCAN+rVV10 force constants by finite differences in our DFT code, 6 runs (27 to 139 atoms): 359 to 3,181 s each on 16 vCPUs (AMD EPYC, Intel Xeon).", "r²SCAN+rVV10 force constants by finite differences in our DFT code (2 atoms): 36 s on 8 vCPUs (Intel Xeon)."]}